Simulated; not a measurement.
{"formula": "Ca2ScMn6Si6", "space_group": "I4/mmm", "property": "magnetocrystalline anisotropy and orbital moments", "method": {"name": "r²SCAN with spin–orbit coupling, in the projected form, by second variation, summed by tetrahedra, without the spins' canting", "program": "dft", "known_error": "On 20 ferromagnetic metals in our tests, given their measured structures and orders, it had the measured easy direction for 16 and the anisotropy constant within a factor of two for 10, but another order can reverse its sign. r²SCAN has no unique form for spins that can tilt. On 60 random magnets with small cells, in the DFT code but with smearing, older PAW data and coarser k-meshes, the spin–orbit part in its multicollinear form, which we trust less, differed from the projected form's by a median of 21%, and had the other sign for 6."}, "notes": ["These values belong to the calculated collinear order, which may well not be the real one, and another order would have others.", "The anisotropy is for 0 K, and includes the dipolar energy. We haven't tested the orbital moments against measurements.", "The remaining notes are on the crystal's structure and ground state.", "r²SCAN can give a metal moments that are too large, or that the real one lacks, and can choose the wrong order.", "r²SCAN's large moments on Mn made several metals' volumes over 5% too large in our tests."], "values": {"anisotropy_constant_MJ_per_m3": 0.36, "anisotropy_energy_meV_per_magnetic_atom": 0.095, "easy_axis": "c", "direction_is_clear_of_the_k_point_error": true, "orbital_moments_μB": {"spins along c": {"Mn1": 0.012, "Mn2": 0.012}, "spins along a": {"Mn1": 0.014, "Mn2": 0.014}}}, "structure": {"cell": {"a": 4.021, "c": 31.179}, "sites": [["Ca", "4e", 0, 0, 0.3346], ["Sc", "2a", 0, 0, 0], ["Mn", "4d", 0, 0.5, 0.25], ["Mn", "8g", 0, 0.5, 0.0808], ["Si", "4e", 0, 0, 0.1264], ["Si", "4e", 0, 0, 0.2043], ["Si", "4e", 0, 0, 0.4629]], "relaxed_in": "r²SCAN", "starting_structure": "a calculated one, made by putting other elements into a structure from the Materials Project or the Crystallography Open Database and relaxing it with the learned potential PET-OMat"}, "ground_state": {"method": "r²SCAN", "program": "dft", "energy_above_hull_meV_per_atom": 31, "magnetic_order": "antiferromagnetic"}, "notes_on_the_results": {"notes": ["In the calculated order, spins are opposed in all of the Mn1–Mn1 pairs at 2.84 Å and in all of the Mn2–Mn2 pairs at 2.84 Å. An element's sites are numbered as they come in the structure. The real crystal's pattern can be another.", "Spin–orbit coupling is added to the collinear state by second variation. In r²SCAN the spin moments within atomic spheres are Mn1 ±3.39, Mn2 ±3.25 μB.", "The easy axis is c. Spins at right angles to it, along a, cost 0.095 meV per magnetic atom more, so K = 0.364 MJ/m³, to within about 0.018 from the k-points and how they are summed.", "In meV per magnetic atom, the energy along a less that along c is made of +0.044 from spin–orbit coupling in second variation with smearing, −0.001 from removing the smearing and +0.053 from the dipolar fields between the atoms (without a sample's shape). Half the change in each element's spin–orbit energy is Ca +0.000, Sc +0.002, Mn +0.039, Si +0.003. That splits what two elements cause together equally between them, and would add up to the first part if second order were exact.", "Orbital moments are means over a site's atoms, projected on orthogonalised (Löwdin) atomic orbitals, in second variation, and positive where parallel to the atom's spin.", "The dipolar part is summed over the spin density of the run without spin–orbit coupling. It leaves out each atom's field on itself, taking an atom to be all the points that lie nearest to it. With touching spheres as the atoms, it would be +0.052 meV per magnetic atom, in place of +0.053.", "In its projected form, r²SCAN sees the spin density only along the direction that is being tested, so a tilt of the spins away from that direction has no exchange field. Symmetry lets the spins cant when they lie along some of these directions. The projected form leaves out the energy of that canting, which can exceed the whole anisotropy, and reverse its sign.", "The finest k-mesh has 1,944 points. The directions' energies are summed on it by tetrahedra, which have no smearing but converge more slowly with the k-mesh. The density, the spin and orbital moments and the elements' shares have a Gaussian smearing of 0.1 eV. The PAW data and the cutoff, of 528 eV, are the defaults of the DFT code."]}, "run_times": {"this_property": ["r²SCAN single point (15 atoms, 243 k-points, spin-polarised): 66 s on 4 vCPUs (Intel Xeon).", "NumPy and SciPy, dipolar sum over the spin density: 15 s on 4 vCPUs (Intel Xeon).", "r²SCAN single point with force-theorem magnetic anisotropy, continued from the converged state (15 atoms, 243 k-points, 1,944-point k-mesh for the non-self-consistent bands, spin-polarised): 10 min on 4 vCPUs (Intel Xeon).", "Together these used 45 vCPU-minutes."]}}